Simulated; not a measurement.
{"material": "amorphous Ho₀.₇Si₀.₃O₁.₄₁N₀.₁₆ on Ge", "family": "amorphous insulators on silicon, germanium and other cubic channels", "design": {"channel": "Ge", "host": "Ho", "guest": "Si", "share": 0.3, "nitrogen": 0.1}, "what": "one periodic stack of amorphous Ho₀.₇Si₀.₃O₁.₄₁N₀.₁₆ and Ge(001), with two interfaces", "formula": "Ho35Ge88N9O85Si15", "method": "A stack is periodic, with two abrupt interfaces on Ge(001), and has no native oxide, interlayer, hydrogen or fixed charge. The insulator has just enough extra anions to take the electrons of the faces' cut bonds. The insulator was melted and quenched between the faces by the learned potential PET-MAD, with every mass set to 25 u, under restraints that keep the channel whole, its back bonds free of anions, the anions apart and the film unpolarised. Then r²SCAN relaxed it for up to about eight steps at one k-point, with the channel's inner planes held, and lined up the two sides by the potentials at their atoms. The insulator's edges are medians over 6 cells of the glass alone, which PET-MAD quenched and r²SCAN relaxed. They are from PBE0 with 1/ε∞ of exact exchange, in one snapshot of PET-MAD's zero-point and 300 K vibrations. The channel's edges are HSE06's at r²SCAN's lattice, with the valence edge raised as spin–orbit coupling raises r²SCAN's. The code is our DFT code, but for the channel's lattice and spin–orbit shift and the glass's ε∞, which are VASP's.", "check_against_measurements": {"summary": "This method failed its check, against internal photoemission from one group on 12 channels and photoemission from seven groups on silicon. Between channels, a change in the insulator's conduction edge over the channel's valence edge was 0.68 eV off (root mean square), where 0.5 was allowed and predicting no change gives 0.70. A change of insulator was 0.69 eV off for electrons, against 0.64, and 0.87 for holes, against 0.92. Without silica, both were about twice as far off as predicting no change. Against internal photoemission, the conduction edges of insulators other than silica lay 0.5 eV too low on silicon, on average, and 0.5 eV too high on germanium. Barriers for holes were 0.7 eV too high on average, and Al₂O₃'s and HfO₂'s on silicon 0.9 to 2.3 eV too high. Nine of the alloy channels weren't compared, SiGe among them. The channel's gap, which the barrier for electrons subtracts, is unchecked, as are the density, the permittivity and the bonds.", "properties": {}}, "known_limit": "Where our DFT code holds a lanthanide's 4f shell in the core, it uses pslibrary's PAW files with an added f projector. That projector was set by agreement with VASP, so a repeat in VASP isn't wholly independent.", "caveats": ["The potential feels no long-range field, and it sets where the ions near the interface end up, and so the interface's dipole. Melting eight pairs again in r²SCAN moved their mean barriers by up to 0.7 eV, and the standard errors leave that out.", "A stack has a gap if r²SCAN gives it over 0.3 eV at its one k-point. The others are averaged in, and the mean is unsound if they are the majority.", "The learned potential treated Ho as Y. DFT has Ho with its 4f shell in the core, so the edges leave out any 4f levels.", "By our own rule, a cell is partly crystallised if its cations' strongest Bragg peak is over half a perfect crystal's. Glassy ones have 0.15 to 0.4 of it, and some lie between.", "The hybrid's gaps of these glasses can miss those of real films by about 2 eV either way. Silica's is 9.9 eV against a measured 8.9 (Afanas'ev and Stesmans, 2000)."], "this_stack": {"electron_barrier_ev": 1.978, "hole_barrier_ev": 2.995, "r2scan_gap_at_one_k_point_ev": 0.723}, "mean_of_all_stacks": {"electron_barrier_ev": 2.569, "hole_barrier_ev": 2.404, "percent_with_a_gap": 90.0}, "partly_crystallised": false, "strongest_bragg_peak_of_the_cations": 0.196, "mean_atom_of_the_channel_faces": {"bonds_to_insulator_anions": 2.0, "bonds_to_insulator_cations": 0.062, "bonds_along_the_face": 0.0, "share_with_under_four_bonds": 0.062}, "largest_force_left_ev_angstrom": 0.436, "quench_ps": 13.8, "structure_from_learned_potential": {"lattice_angstrom": [[11.361, 0.0, 0.0], [0.0, 11.361, 0.0], [0.0, 0.0, 32.237]], "sites_fractional": [["Ge", 0.993, 0.9552, 0.4501], ["Ge", 0.2937, 0.2545, 0.444], ["Ge", 0.0304, 0.5115, 0.4333], ["Ge", 0.2333, 0.7333, 0.4377], ["Ge", 0.532, 0.0231, 0.4455], ["Ge", 0.7385, 0.2398, 0.4471], ["Ge", 0.5043, 0.4999, 0.4468], ["Ge", 0.7785, 0.7606, 0.4389], ["Ge", 0.1482, 0.367, 0.3972], ["Ge", 0.3922, 0.1219, 0.3966], ["Ge", 0.1271, 0.878, 0.3961], ["Ge", 0.3844, 0.6265, 0.3984], ["Ge", 0.6346, 0.3794, 0.3996], ["Ge", 0.8887, 0.1195, 0.4061], ["Ge", 0.6384, 0.8806, 0.3994], ["Ge", 0.885, 0.6261, 0.3939], ["Ge", 0.0041, 0.2489, 0.3566], ["Ge", 0.2554, 0.0037, 0.3537], ["Ge", 0.005, 0.7535, 0.3511], ["Ge", 0.2587, 0.5022, 0.3528], ["Ge", 0.507, 0.2558, 0.3533], ["Ge", 0.758, 0.008, 0.3551], ["Ge", 0.5065, 0.7567, 0.3551], ["Ge", 0.7543, 0.502, 0.3532], ["Ge", 0.125, 0.125, 0.3084], ["Ge", 0.375, 0.375, 0.3084], ["Ge", 0.125, 0.625, 0.3084], ["Ge", 0.375, 0.875, 0.3084], ["Ge", 0.625, 0.125, 0.3084], ["Ge", 0.875, 0.375, 0.3084], ["Ge", 0.625, 0.625, 0.3084], ["Ge", 0.875, 0.875, 0.3084], ["Ge", 0.0, 0.0, 0.2643], ["Ge", 0.25, 0.25, 0.2643], ["Ge", 0.0, 0.5, 0.2643], ["Ge", 0.25, 0.75, 0.2643], ["Ge", 0.5, 0.0, 0.2643], ["Ge", 0.75, 0.25, 0.2643], ["Ge", 0.5, 0.5, 0.2643], ["Ge", 0.75, 0.75, 0.2643], ["Ge", 0.125, 0.375, 0.2203], ["Ge", 0.375, 0.125, 0.2203], ["Ge", 0.125, 0.875, 0.2203], ["Ge", 0.375, 0.625, 0.2203], ["Ge", 0.625, 0.375, 0.2203], ["Ge", 0.875, 0.125, 0.2203], ["Ge", 0.625, 0.875, 0.2203], ["Ge", 0.875, 0.625, 0.2203], ["Ge", 0.0, 0.25, 0.1762], ["Ge", 0.25, 0.0, 0.1762], ["Ge", 0.0, 0.75, 0.1762], ["Ge", 0.25, 0.5, 0.1762], ["Ge", 0.5, 0.25, 0.1762], ["Ge", 0.75, 0.0, 0.1762], ["Ge", 0.5, 0.75, 0.1762], ["Ge", 0.75, 0.5, 0.1762], ["Ge", 0.125, 0.125, 0.1322], ["Ge", 0.375, 0.375, 0.1322], ["Ge", 0.125, 0.625, 0.1322], ["Ge", 0.375, 0.875, 0.1322], ["Ge", 0.625, 0.125, 0.1322], ["Ge", 0.875, 0.375, 0.1322], ["Ge", 0.625, 0.625, 0.1322], ["Ge", 0.875, 0.875, 0.1322], ["Ge", 0.0032, 0.9928, 0.0867], ["Ge", 0.2463, 0.2526, 0.0884], ["Ge", 0.995, 0.5076, 0.0857], ["Ge", 0.2439, 0.7574, 0.084], ["Ge", 0.4988, 0.0006, 0.0869], ["Ge", 0.7499, 0.251, 0.0888], ["Ge", 0.4943, 0.5062, 0.0883], ["Ge", 0.7495, 0.754, 0.0887], ["Ge", 0.1204, 0.3766, 0.0442], ["Ge", 0.3678, 0.1244, 0.0443], ["Ge", 0.1054, 0.8642, 0.0338], ["Ge", 0.3746, 0.6328, 0.0415], ["Ge", 0.6221, 0.3782, 0.0477], ["Ge", 0.8725, 0.1199, 0.0474], ["Ge", 0.6346, 0.884, 0.0441], ["Ge", 0.8768, 0.6469, 0.0409], ["Ge", 0.009, 0.2262, 0.0033], ["Ge", 0.2217, 0.0233, 0.9983], ["Ge", 0.9296, 0.7896, 0.9796], ["Ge", 0.2602, 0.4862, 0.0023], ["Ge", 0.4821, 0.2702, 0.0038], ["Ge", 0.7646, 0.0006, 0.9963], ["Ge", 0.5348, 0.7375, 0.0014], ["Ge", 0.7315, 0.5229, 0.0067], ["O", 0.4751, 0.1991, 0.7919], ["O", 0.5175, 0.8469, 0.7738], ["N", 0.3713, 0.3787, 0.9866], ["Ho", 0.961, 0.1605, 0.5908], ["Ho", 0.4689, 0.3042, 0.5225], ["O", 0.3324, 0.406, 0.5503], ["O", 0.0844, 0.1923, 0.7858], ["O", 0.2965, 0.9195, 0.5753], ["O", 0.5878, 0.9607, 0.6956], ["Si", 0.0443, 0.4462, 0.6433], ["O", 0.1397, 0.5192, 0.5247], ["O", 0.9547, 0.3131, 0.5434], ["O", 0.3466, 0.5154, 0.6622], ["O", 0.3121, 0.3383, 0.9056], ["O", 0.103, 0.4317, 0.77], ["O", 0.3156, 0.7906, 0.6459], ["O", 0.2002, 0.6889, 0.7452], ["Ho", 0.4521, 0.5663, 0.8628], ["Ho", 0.6968, 0.9538, 0.7513], ["O", 0.5975, 0.4944, 0.6711], ["Ho", 0.9934, 0.1379, 0.9076], ["Si", 0.8406, 0.2919, 0.6607], ["O", 0.6306, 0.0032, 0.6164], ["O", 0.6203, 0.6822, 0.8887], ["O", 0.4355, 0.403, 0.7516], ["O", 0.1585, 0.2021, 0.5818], ["Ho", 0.8954, 0.8788, 0.5389], ["N", 0.5165, 0.2503, 0.9454], ["Si", 0.8818, 0.3969, 0.5112], ["Ho", 0.8815, 0.1638, 0.7946], ["Ho", 0.2501, 0.902, 0.8909], ["Si", 0.9091, 0.8231, 0.8075], ["O", 0.836, 0.5566, 0.7835], ["Si", 0.6377, 0.4525, 0.6252], ["N", 0.1069, 0.9071, 0.7266], ["Si", 0.5364, 0.7894, 0.9036], ["Si", 0.7571, 0.6554, 0.7608], ["O", 0.0861, 0.285, 0.884], ["O", 0.9274, 0.9659, 0.8149], ["O", 0.4719, 0.9783, 0.4938], ["O", 0.1028, 0.4617, 0.688], ["O", 0.4021, 0.6504, 0.798], ["O", 0.3764, 0.2127, 0.6407], ["Ho", 0.1426, 0.9934, 0.7906], ["Si", 0.4937, 0.7071, 0.765], ["Ho", 0.3051, 0.6021, 0.5284], ["O", 0.9079, 0.7443, 0.5862], ["Ho", 0.0239, 0.5964, 0.5706], ["O", 0.4367, 0.6974, 0.7184], ["O", 0.4061, 0.7656, 0.8847], ["O", 0.0546, 0.0317, 0.6305], ["O", 0.733, 0.3401, 0.6299], ["Ho", 0.6383, 0.0098, 0.5455], ["O", 0.1863, 0.5317, 0.9582], ["O", 0.9892, 0.6926, 0.7099], ["Ho", 0.6463, 0.258, 0.8376], ["Ho", 0.2161, 0.6913, 0.8184], ["O", 0.9742, 0.4106, 0.4719], ["O", 0.113, 0.1261, 0.9756], ["O", 0.627, 0.7778, 0.6432], ["Ho", 0.4768, 0.6574, 0.6508], ["Si", 0.2996, 0.7833, 0.5955], ["O", 0.1352, 0.0457, 0.8694], ["O", 0.8913, 0.7797, 0.8566], ["O", 0.1351, 0.4478, 0.6052], ["O", 0.6406, 0.6341, 0.9823], ["O", 0.0364, 0.7696, 0.7901], ["O", 0.306, 0.986, 0.953], ["O", 0.8315, 0.3596, 0.7043], ["Ho", 0.4919, 0.0454, 0.9356], ["Ho", 0.323, 0.3806, 0.617], ["O", 0.4905, 0.3917, 0.8321], ["O", 0.8403, 0.1523, 0.6535], ["O", 0.7403, 0.2916, 0.7841], ["O", 0.763, 0.3274, 0.4937], ["O", 0.3211, 0.0311, 0.7633], ["Ho", 0.2755, 0.9775, 0.5084], ["O", 0.127, 0.6243, 0.4526], ["O", 0.2376, 0.2871, 0.7279], ["Ho", 0.6809, 0.6391, 0.5332], ["N", 0.8134, 0.1496, 0.8748], ["O", 0.6731, 0.0838, 0.9621], ["O", 0.2848, 0.7797, 0.4874], ["O", 0.8319, 0.0499, 0.5557], ["O", 0.3191, 0.0243, 0.679], ["O", 0.6849, 0.5692, 0.6021], ["O", 0.7992, 0.8932, 0.6683], ["Ho", 0.3895, 0.1688, 0.714], ["O", 0.7758, 0.4519, 0.9606], ["O", 0.6954, 0.6602, 0.4678], ["Si", 0.165, 0.3043, 0.7706], ["Ho", 0.7725, 0.5585, 0.904], ["Si", 0.4195, 0.3312, 0.7947], ["Ho", 0.5693, 0.1917, 0.6288], ["Ho", 0.7345, 0.2702, 0.9358], ["O", 0.2617, 0.55, 0.8578], ["O", 0.6283, 0.1388, 0.4699], ["N", 0.8652, 0.9273, 0.9611], ["O", 0.9204, 0.2483, 0.9584], ["O", 0.6586, 0.0398, 0.8125], ["O", 0.7734, 0.624, 0.7115], ["N", 0.7932, 0.7949, 0.777], ["O", 0.8523, 0.0654, 0.7403], ["Si", 0.9862, 0.7045, 0.8887], ["Ho", 0.6382, 0.3836, 0.7288], ["O", 0.1163, 0.7598, 0.8802], ["O", 0.2702, 0.8778, 0.8229], ["N", 0.8828, 0.8507, 0.4683], ["O", 0.8517, 0.524, 0.5319], ["O", 0.7067, 0.8277, 0.5387], ["Si", 0.0774, 0.7661, 0.7377], ["Ho", 0.2505, 0.2044, 0.8658], ["O", 0.0749, 0.9732, 0.4979], ["O", 0.4087, 0.368, 0.4566], ["O", 0.3896, 0.0622, 0.8753], ["O", 0.5348, 0.1664, 0.5614], ["O", 0.4117, 0.6981, 0.5811], ["Ho", 0.4507, 0.9946, 0.8131], ["Ho", 0.2419, 0.066, 0.6203], ["Ho", 0.1546, 0.3277, 0.5309], ["O", 0.5294, 0.3867, 0.6016], ["O", 0.4855, 0.4878, 0.9212], ["Ho", 0.2736, 0.5071, 0.7214], ["O", 0.1892, 0.71, 0.576], ["O", 0.5845, 0.9193, 0.8884], ["O", 0.5182, 0.8214, 0.9535], ["O", 0.5696, 0.2362, 0.6974], ["Ho", 0.8149, 0.6939, 0.6464], ["O", 0.6149, 0.6294, 0.7696], ["Ho", 0.1387, 0.4672, 0.8989], ["Ho", 0.951, 0.0, 0.6858], ["Si", 0.6575, 0.9139, 0.655], ["O", 0.976, 0.5667, 0.8742], ["Ho", 0.7621, 0.967, 0.866], ["O", 0.5113, 0.5279, 0.5024], ["Ho", 0.9464, 0.5086, 0.7314], ["Si", 0.4216, 0.3705, 0.9359], ["N", 0.282, 0.1931, 0.4957], ["O", 0.9453, 0.5461, 0.6352], ["Ho", 0.3112, 0.8707, 0.7121], ["N", 0.9269, 0.6948, 0.9359], ["O", 0.2763, 0.3122, 0.8064], ["O", 0.9706, 0.3203, 0.64], ["O", 0.7125, 0.3887, 0.8825]]}, "structure_after_r2scan": {"lattice_angstrom": [[11.361, 0.0, 0.0], [0.0, 11.361, 0.0], [0.0, 0.0, 32.237]], "sites_fractional": [["Ge", 0.9873, 0.9539, 0.4489], ["Ge", 0.2874, 0.253, 0.4448], ["Ge", 0.0327, 0.5092, 0.4352], ["Ge", 0.2348, 0.7333, 0.4365], ["Ge", 0.5236, 0.0174, 0.443], ["Ge", 0.7314, 0.2283, 0.4435], ["Ge", 0.5046, 0.4895, 0.4475], ["Ge", 0.7762, 0.7591, 0.4392], ["Ge", 0.1461, 0.3664, 0.3975], ["Ge", 0.3861, 0.1231, 0.3962], ["Ge", 0.1217, 0.8738, 0.3957], ["Ge", 0.389, 0.625, 0.3999], ["Ge", 0.6308, 0.3743, 0.3988], ["Ge", 0.8872, 0.1164, 0.4053], ["Ge", 0.6358, 0.8763, 0.3991], ["Ge", 0.8859, 0.6252, 0.3956], ["Ge", 0.0029, 0.2482, 0.3559], ["Ge", 0.2524, 0.0007, 0.3532], ["Ge", 0.0022, 0.7499, 0.3504], ["Ge", 0.2589, 0.5023, 0.3535], ["Ge", 0.5036, 0.2544, 0.3523], ["Ge", 0.7557, 0.0058, 0.3547], ["Ge", 0.5059, 0.7547, 0.3542], ["Ge", 0.7544, 0.5001, 0.3535], ["Ge", 0.125, 0.125, 0.3084], ["Ge", 0.375, 0.375, 0.3084], ["Ge", 0.125, 0.625, 0.3084], ["Ge", 0.375, 0.875, 0.3084], ["Ge", 0.625, 0.125, 0.3084], ["Ge", 0.875, 0.375, 0.3084], ["Ge", 0.625, 0.625, 0.3084], ["Ge", 0.875, 0.875, 0.3084], ["Ge", 0.0, 0.0, 0.2643], ["Ge", 0.25, 0.25, 0.2643], ["Ge", 0.0, 0.5, 0.2643], ["Ge", 0.25, 0.75, 0.2643], ["Ge", 0.5, 0.0, 0.2643], ["Ge", 0.75, 0.25, 0.2643], ["Ge", 0.5, 0.5, 0.2643], ["Ge", 0.75, 0.75, 0.2643], ["Ge", 0.125, 0.375, 0.2203], ["Ge", 0.375, 0.125, 0.2203], ["Ge", 0.125, 0.875, 0.2203], ["Ge", 0.375, 0.625, 0.2203], ["Ge", 0.625, 0.375, 0.2203], ["Ge", 0.875, 0.125, 0.2203], ["Ge", 0.625, 0.875, 0.2203], ["Ge", 0.875, 0.625, 0.2203], ["Ge", 0.0, 0.25, 0.1762], ["Ge", 0.25, 0.0, 0.1762], ["Ge", 0.0, 0.75, 0.1762], ["Ge", 0.25, 0.5, 0.1762], ["Ge", 0.5, 0.25, 0.1762], ["Ge", 0.75, 0.0, 0.1762], ["Ge", 0.5, 0.75, 0.1762], ["Ge", 0.75, 0.5, 0.1762], ["Ge", 0.125, 0.125, 0.1322], ["Ge", 0.375, 0.375, 0.1322], ["Ge", 0.125, 0.625, 0.1322], ["Ge", 0.375, 0.875, 0.1322], ["Ge", 0.625, 0.125, 0.1322], ["Ge", 0.875, 0.375, 0.1322], ["Ge", 0.625, 0.625, 0.1322], ["Ge", 0.875, 0.875, 0.1322], ["Ge", 0.0004, 0.9929, 0.0863], ["Ge", 0.2443, 0.2528, 0.0874], ["Ge", 0.9951, 0.5058, 0.0854], ["Ge", 0.2422, 0.7591, 0.0842], ["Ge", 0.4957, 0.0011, 0.0862], ["Ge", 0.7479, 0.2512, 0.0886], ["Ge", 0.4913, 0.5059, 0.0881], ["Ge", 0.748, 0.7534, 0.0882], ["Ge", 0.1126, 0.3712, 0.0419], ["Ge", 0.3625, 0.1232, 0.0416], ["Ge", 0.0971, 0.8597, 0.0332], ["Ge", 0.3657, 0.6284, 0.0407], ["Ge", 0.6122, 0.3711, 0.0469], ["Ge", 0.8621, 0.1131, 0.0465], ["Ge", 0.627, 0.8775, 0.043], ["Ge", 0.8695, 0.6404, 0.0393], ["Ge", 0.9951, 0.2179, 0.0012], ["Ge", 0.2093, 0.0208, 0.9976], ["Ge", 0.9022, 0.776, 0.9751], ["Ge", 0.2493, 0.485, 0.0005], ["Ge", 0.4698, 0.2718, 0.0005], ["Ge", 0.7503, 0.9955, 0.9947], ["Ge", 0.5272, 0.7288, 0.0001], ["Ge", 0.7208, 0.5148, 0.0071], ["O", 0.4368, 0.1974, 0.7911], ["O", 0.4774, 0.8521, 0.7701], ["N", 0.3648, 0.3848, 0.9831], ["Ho", 0.9324, 0.1646, 0.5904], ["Ho", 0.4471, 0.3288, 0.5263], ["O", 0.2945, 0.4207, 0.5484], ["O", 0.0422, 0.1897, 0.7829], ["O", 0.2573, 0.9223, 0.5745], ["O", 0.5642, 0.9634, 0.6914], ["Si", 0.0034, 0.4509, 0.6429], ["O", 0.0919, 0.5155, 0.525], ["O", 0.9342, 0.3027, 0.5406], ["O", 0.303, 0.5101, 0.6613], ["O", 0.295, 0.3437, 0.903], ["O", 0.0621, 0.4289, 0.7687], ["O", 0.2609, 0.7918, 0.6449], ["O", 0.1623, 0.6856, 0.7458], ["Ho", 0.422, 0.5725, 0.8592], ["Ho", 0.6564, 0.9526, 0.7497], ["O", 0.5557, 0.4969, 0.6689], ["Ho", 0.9677, 0.1374, 0.9034], ["Si", 0.8002, 0.2914, 0.6587], ["O", 0.5923, 0.0017, 0.6115], ["O", 0.5867, 0.6869, 0.8854], ["O", 0.3962, 0.3996, 0.7491], ["O", 0.1358, 0.216, 0.5841], ["Ho", 0.8625, 0.8801, 0.5383], ["N", 0.5003, 0.2494, 0.9413], ["Si", 0.865, 0.3877, 0.5079], ["Ho", 0.8413, 0.1594, 0.7898], ["Ho", 0.2215, 0.9058, 0.8893], ["Si", 0.8698, 0.822, 0.8053], ["O", 0.7891, 0.5539, 0.7807], ["Si", 0.5941, 0.4504, 0.6235], ["N", 0.0696, 0.9047, 0.7251], ["Si", 0.5072, 0.7937, 0.9027], ["Si", 0.7153, 0.6561, 0.7578], ["O", 0.065, 0.286, 0.8848], ["O", 0.8869, 0.966, 0.8125], ["O", 0.4568, 0.9823, 0.4912], ["O", 0.0602, 0.4596, 0.6879], ["O", 0.3629, 0.6562, 0.7963], ["O", 0.3411, 0.2127, 0.6395], ["Ho", 0.1068, 0.993, 0.7901], ["Si", 0.4513, 0.7119, 0.7621], ["Ho", 0.2473, 0.6108, 0.5259], ["O", 0.839, 0.7225, 0.5767], ["Ho", 0.9792, 0.5915, 0.5699], ["O", 0.3929, 0.7027, 0.7156], ["O", 0.3759, 0.7731, 0.8844], ["O", 0.0227, 0.0351, 0.6296], ["O", 0.6878, 0.3357, 0.629], ["Ho", 0.6175, 0.0239, 0.5403], ["O", 0.1729, 0.5333, 0.9569], ["O", 0.9513, 0.6871, 0.7117], ["Ho", 0.6156, 0.2653, 0.8375], ["Ho", 0.177, 0.6927, 0.8185], ["O", 0.9612, 0.4034, 0.4696], ["O", 0.0994, 0.1205, 0.9737], ["O", 0.579, 0.7756, 0.6401], ["Ho", 0.4238, 0.6575, 0.6487], ["Si", 0.2474, 0.7859, 0.5943], ["O", 0.1091, 0.0502, 0.8656], ["O", 0.8549, 0.7776, 0.8541], ["O", 0.0964, 0.4569, 0.6058], ["O", 0.6316, 0.6247, 0.9786], ["O", 0.0002, 0.7724, 0.7897], ["O", 0.2874, 0.9843, 0.9508], ["O", 0.791, 0.3594, 0.7023], ["Ho", 0.4687, 0.0478, 0.9342], ["Ho", 0.279, 0.3783, 0.6146], ["O", 0.4567, 0.3947, 0.829], ["O", 0.8082, 0.1519, 0.6514], ["O", 0.7013, 0.2884, 0.7816], ["O", 0.751, 0.3165, 0.4894], ["O", 0.2802, 0.0338, 0.7615], ["Ho", 0.2615, 0.9824, 0.5076], ["O", 0.1486, 0.6084, 0.4561], ["O", 0.1973, 0.2862, 0.7263], ["Ho", 0.678, 0.6446, 0.5334], ["N", 0.7824, 0.1507, 0.8727], ["O", 0.6531, 0.0803, 0.9626], ["O", 0.2691, 0.7879, 0.4871], ["O", 0.8097, 0.0537, 0.5551], ["O", 0.2875, 0.0248, 0.6775], ["O", 0.6475, 0.5624, 0.5993], ["O", 0.7657, 0.8842, 0.6579], ["Ho", 0.3507, 0.1722, 0.7119], ["O", 0.7554, 0.4387, 0.9609], ["O", 0.694, 0.6587, 0.4683], ["Si", 0.1246, 0.3019, 0.7692], ["Ho", 0.7193, 0.5585, 0.9097], ["Si", 0.383, 0.3302, 0.7928], ["Ho", 0.5308, 0.1867, 0.627], ["Ho", 0.7154, 0.263, 0.9335], ["O", 0.2358, 0.5572, 0.8583], ["O", 0.631, 0.1204, 0.467], ["N", 0.8487, 0.9201, 0.9589], ["O", 0.9017, 0.2362, 0.9568], ["O", 0.6241, 0.0392, 0.8102], ["O", 0.7332, 0.6251, 0.7086], ["N", 0.7557, 0.7947, 0.774], ["O", 0.8132, 0.0582, 0.7363], ["Si", 0.9546, 0.7038, 0.8849], ["Ho", 0.5987, 0.3829, 0.7266], ["O", 0.0789, 0.7773, 0.8805], ["O", 0.2364, 0.8785, 0.8212], ["N", 0.8801, 0.849, 0.4693], ["O", 0.8295, 0.5105, 0.5302], ["O", 0.6803, 0.8432, 0.532], ["Si", 0.0406, 0.7639, 0.7376], ["Ho", 0.2271, 0.2079, 0.8652], ["O", 0.0706, 0.9855, 0.4945], ["O", 0.4032, 0.3639, 0.4579], ["O", 0.3618, 0.0632, 0.8735], ["O", 0.5155, 0.1785, 0.5592], ["O", 0.3532, 0.6932, 0.5815], ["Ho", 0.4125, 0.9989, 0.8104], ["Ho", 0.2086, 0.0672, 0.6196], ["Ho", 0.129, 0.3239, 0.5283], ["O", 0.4847, 0.3868, 0.6], ["O", 0.4759, 0.4878, 0.9155], ["Ho", 0.2296, 0.5033, 0.7202], ["O", 0.133, 0.7223, 0.5722], ["O", 0.5576, 0.9237, 0.8888], ["O", 0.4986, 0.815, 0.9534], ["O", 0.5309, 0.2365, 0.6959], ["Ho", 0.7604, 0.6843, 0.643], ["O", 0.5724, 0.6345, 0.766], ["Ho", 0.116, 0.4698, 0.8986], ["Ho", 0.9102, 0.9922, 0.6822], ["Si", 0.6213, 0.911, 0.6494], ["O", 0.9772, 0.5744, 0.8657], ["Ho", 0.7297, 0.9701, 0.8624], ["O", 0.5245, 0.509, 0.5026], ["Ho", 0.9054, 0.5074, 0.731], ["Si", 0.4086, 0.373, 0.9321], ["N", 0.2632, 0.1967, 0.4963], ["O", 0.9058, 0.5524, 0.6353], ["Ho", 0.2677, 0.8731, 0.7108], ["N", 0.8884, 0.6789, 0.9313], ["O", 0.2386, 0.3101, 0.8047], ["O", 0.927, 0.3271, 0.6366], ["O", 0.6881, 0.3887, 0.8818]]}, "definitions": "The barrier for holes is the channel's valence edge less the insulator's, and that for electrons is the insulator's conduction edge less the channel's. By our own rule, the glass's valence edge passes over one filled level for every 20 anions, which in oxides usually puts it 0.2 to 0.7 eV under the highest, and with nitrogen can put it further. Its conduction edge passes over up to as many empty levels that are spread over fewer than ten atoms.", "run_times": ["r²SCAN and HSE06 on the channel's crystal in our DFT code (8 atoms): 44 s on 16 vCPUs (Intel Xeon).", "melt, quench and vibrations of the glass with PET-MAD, 6 runs (103 atoms): 984 to 1,941 s each on 4 vCPUs (AMD EPYC, Intel Xeon).", "r²SCAN relaxation of the glass in our DFT code, 6 runs (103 atoms): 131 to 362 s each on 16 vCPUs (AMD EPYC, Intel Xeon).", "levels of the glass in our DFT code, once with HSE06 and twice with dielectric-dependent PBE0, 6 runs (103 atoms): 192 to 350 s each on 16 vCPUs (AMD EPYC, Intel Xeon).", "melt and quench of the insulator on the channel with PET-MAD, 10 runs (232 atoms): 513 to 1,157 s each on 16 vCPUs (AMD EPYC, Intel Xeon).", "r²SCAN relaxation of the stack in our DFT code, 10 runs (232 atoms): 349 to 1,801 s each on 16 vCPUs (AMD EPYC, Intel Xeon)."]}